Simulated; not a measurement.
{"formula": "Sc8AuGa2", "space_group": "C2/m", "property": "Bader charges", "method": {"name": "r²SCAN, with Bader's analysis of the density", "program": "our DFT code", "known_error": "In our tests on over 100 crystals, our DFT code's and VASP's mean charges of an element differed by 0.01 e in the median, and by about 0.3 e at most, in perchlorates, where our DFT code's match a calculation with all the electrons."}, "notes": ["Sites are numbered by element in the order of the structure's list, and are given only where an element's atoms differ by 0.05 e or more.", "A Bader charge is not an oxidation state: in a salt it's usually smaller, and in an alloy it also counts how the atoms share the space.", "Our own script averages the atoms' charges, and gives any maximum of the density on a bond between two like atoms of a non-metal or metalloid to those atoms.", "Electrons between the atoms, as in an electride, count as an atom's unless the density has a maximum there.", "The values leave out spin–orbit coupling."], "caution": "The crystal's structure or ground state is in some doubt; see the notes after the results.", "values": {"mean_charges_e": {"Sc": 1.07, "Au": -3.03, "Ga": -2.77}, "charges_of_unlike_sites_e": {"Sc1": 1.06, "Sc2": 1.23, "Sc3": 1.09, "Sc4": 0.91}, "mean_basin_volumes_Å3": {"Sc": 16.1, "Au": 40.5, "Ga": 36.4}}, "structure": {"cell": {"a": 17.231, "b": 4.607, "c": 6.292, "beta": 104.27}, "sites": [["Sc", "4i", 0.0933, 0, 0.4681], ["Sc", "4i", 0.16, 0, 0.9784], ["Sc", "4i", 0.2893, 0, 0.6822], ["Sc", "4i", 0.4762, 0, 0.2305], ["Au", "2a", 0, 0, 0], ["Ga", "4i", 0.3161, 0, 0.2613]], "relaxed_in": "r²SCAN", "starting_structure": "a calculated one from the Alexandria database"}, "ground_state": {"method": "r²SCAN", "program": "our DFT code", "energy_above_hull_meV_per_atom": 96, "magnetic_order": "antiferromagnetic"}, "notes_on_the_results": {"notes": ["The remaining notes are on the crystal's structure and ground state.", "DFT often gives a metal weak moments that the real one lacks, so this one's may not be real."]}, "run_times": {"this_property": ["Our DFT code, r²SCAN single point with Bader charges (22 atoms, 192 k-points, spin-polarised): 4.6 min on 16 vCPUs (AMD EPYC)."]}}